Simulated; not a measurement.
{"material": "amorphous SiO₂/largely crystalline HfO₂ with an oxide layer of 75% Gd and 25% In", "family": "dipole layers between amorphous silica and largely crystalline hafnia", "design": {"dopant": "Gd", "codopant": "In", "share": 25}, "added_cations_1e14_per_cm2": {"Gd": 5.44, "In": 1.81}, "method": "Learned potentials made this structure. NEP89 quenched the two films, and PET-MAD relaxed them, and then, with every mass set to 25 u, melted the middle of the stack at 5000 K, held it at 3200 K for 4.5 ps, cooled it to 1400 K in 9 ps and then to 100 K, and relaxed it. r²SCAN in VASP at 420 eV (PAW, Γ point, dipole correction) then relaxed it for up to 12 steps, towards 0.12 eV/Å. Atoms tagged 0 stayed where the potentials put them, and those tagged 2 moved as one body. A threshold shift is the vacuum step of a blank, which is the same stack with a layer of HfO₂, less this stack's. The learned potential is poor for open 4f shells, so it melted Y in place of Gd, and only the DFT relaxation tells the two apart. There Gd is trivalent, with its 4f electrons held in the core, so their levels are left out of the gap. Our DFT code has no PAW file of Eu, Gd or Yb with 4f in the core, so VASP calculated these cells. The undoped ones are our DFT code's.", "check_against_measurements": "This method missed its check: for six elements, differences between mean shifts were 0.32 V off, where 0.25 was allowed and predicting no change gives 0.44. That supports a large change's direction, and not its size. The other quantities are unchecked. Measured with Gd alone, in other stacks: about −0.35 V from a cap of unknown dose, though +0.11 V without the gate's silicon overlayer (Caraveo-Frescas et al., Applied Physics Letters, 2012). No measured shift was compared for In.", "limits": "There is no silicon channel, gate metal or fixed charge, and the layer was put at the interface by hand. The potentials have no explicit long-range electrostatics. PET-MAD's energies favour large dipoles more than r²SCAN's do, so it probably exaggerates differences between layers. The slab's free faces can set its gap. The melt's height is fixed by an assumed volume for each oxide, which the added thickness mostly repeats.", "note": "This is one small glass. Its step scatters from glass to glass by 0.6 to 1.2 V, depending on the layer, so only the mean of many is a prediction. A state's shares are of its weight inside VASP's PAW spheres, and another division would give other shares.", "zero_of_the_shifts": "The blank only adds HfO₂ to HfO₂, which should shift nothing, yet its vacuum step lies 0.26 ± 0.05 V from that of the stack with no layer, for an unknown cause. So the zero of these shifts is unsure by about that much, and those from the blank were mostly more negative than the measured ones.", "threshold_shift_of_all_cells_V": {"mean": -0.324, "standard_error": 0.075, "cells": 127, "mean_from_the_stack_with_no_layer": -0.064}, "r2SCAN": {"vacuum_step_hafnia_less_silica_eV": -1.014, "slab_gap_eV": 3.769, "highest_filled_state_shares": {"Si": 0.0, "O": 0.88, "Hf": 0.07, "Gd": 0.04, "In": 0.0}, "lowest_empty_state_shares": {"Si": 0.0, "O": 0.17, "Hf": 0.79, "Gd": 0.02, "In": 0.02}, "threshold_shift_V": -0.227, "largest_force_left_eV_per_angstrom": 0.089, "dopants": {"Gd": {"effective_coordination_number": 5.01, "oxygen_bond_angstrom": 2.255, "share_of_its_oxygens_on_Si": 0.23, "share_of_its_oxygens_on_Hf": 0.77}, "In": {"effective_coordination_number": 4.73, "oxygen_bond_angstrom": 2.12, "share_of_its_oxygens_on_Si": 0.36, "share_of_its_oxygens_on_Hf": 0.64}}, "Si_O_Si_bridges": 44, "oxygens_on_one_Si": 8, "O_O_bonds": 0}, "structure_from_the_learned_potentials": {"cell_angstrom": [10.5, 10.5, 29.0], "elements": "Si Si O O O O Si Si O Si Si Si O O Si O O O O O Si Si Si O Si Si O O Si Si O Si O O O O O Si Si O O O O O O O O O O O Si O Si O O O Si O O O Si O O O O O O O O Si Si O O O O O Hf Hf Hf O O O Hf O O O O O Hf O Hf O Hf O O O O Hf O O Hf O Hf Hf Hf O O Hf Hf O Hf O O O O O Hf O O O O O Hf Hf Hf O Hf O Hf O O O O O O Hf O O O O O Hf O Hf Gd O O In Gd O O Gd O O Gd O Gd O O O In Gd O O", "tags": "11101110100010000010101010011111000100001110011001001010010111100110010111211111121212222121212112221222111211222212111221212112221111222222112111111111111111111111", "positions_angstrom": [[4.5, 1.292, 13.472], [8.338, 0.826, 9.032], [2.107, 5.826, 9.446], [2.651, 1.291, 7.069], [4.589, 10.498, 12.527], [3.462, 1.11, 14.688], [7.31, 7.683, 11.623], [8.625, 1.405, 5.96], [10.437, 6.188, 11.375], [2.862, 2.906, 7.0], [1.826, 6.92, 8.352], [10.411, 3.842, 5.91], [3.628, 8.107, 13.373], [6.499, 3.457, 7.233], [7.624, 4.631, 7.277], [4.256, 3.054, 6.078], [7.015, 5.874, 6.453], [8.949, 10.359, 5.537], [8.647, 8.055, 12.475], [7.37, 8.236, 5.411], [0.222, 10.325, 10.947], [3.783, 0.12, 7.107], [2.614, 4.352, 9.803], [3.461, 9.398, 6.076], [10.227, 7.527, 12.327], [7.291, 8.768, 8.618], [8.755, 1.414, 7.603], [10.346, 0.858, 12.098], [0.09, 4.567, 11.424], [7.852, 3.767, 10.004], [0.36, 8.804, 11.555], [4.424, 8.914, 12.258], [2.096, 7.242, 5.206], [6.136, 8.044, 7.728], [7.091, 1.838, 5.474], [2.734, 4.712, 13.32], [9.135, 4.276, 6.823], [0.604, 6.722, 5.694], [6.324, 7.329, 6.264], [3.176, 3.6, 8.458], [4.075, 2.502, 12.512], [0.311, 7.081, 13.76], [7.836, 2.169, 9.761], [7.843, 4.937, 8.841], [9.776, 2.42, 5.328], [7.455, 8.005, 10.043], [1.648, 8.357, 9.069], [1.421, 3.504, 6.493], [3.222, 7.095, 7.529], [9.188, 3.937, 10.891], [3.409, 7.758, 6.051], [8.639, 8.682, 7.658], [6.72, 4.666, 12.404], [4.869, 7.239, 5.542], [3.698, 8.75, 10.814], [10.0, 7.893, 5.429], [8.78, 8.806, 6.01], [1.716, 0.068, 10.294], [7.026, 10.352, 8.865], [6.592, 3.88, 11.004], [3.89, 4.106, 12.464], [7.204, 6.118, 11.964], [1.257, 3.819, 10.554], [5.224, 0.85, 6.882], [3.758, 9.966, 8.568], [0.091, 3.989, 12.933], [3.808, 4.447, 10.873], [0.204, 5.249, 5.073], [0.657, 6.54, 7.311], [2.719, 9.422, 9.702], [5.748, 2.313, 6.361], [9.534, 0.036, 9.799], [9.12, 3.673, 18.549], [0.675, 2.536, 20.28], [7.904, 2.6, 23.922], [8.378, 1.143, 19.217], [7.282, 9.765, 18.522], [4.719, 4.311, 19.894], [5.358, 6.32, 17.486], [10.054, 1.672, 15.044], [5.916, 1.56, 14.307], [2.654, 6.105, 23.915], [10.36, 7.833, 19.767], [10.345, 2.603, 23.864], [3.538, 2.823, 19.373], [7.906, 6.099, 23.917], [2.647, 9.604, 23.919], [10.299, 7.856, 21.908], [9.05, 7.852, 23.494], [6.318, 4.687, 18.766], [6.463, 9.6, 22.394], [7.815, 2.616, 16.584], [9.051, 0.849, 23.496], [1.24, 6.178, 20.239], [7.576, 4.347, 22.105], [0.682, 7.498, 17.984], [5.963, 1.064, 18.178], [3.797, 0.851, 23.494], [5.049, 0.85, 21.91], [7.578, 0.848, 22.108], [3.06, 3.088, 17.368], [5.05, 7.849, 21.907], [3.797, 7.853, 23.491], [3.8, 4.352, 23.496], [10.336, 0.749, 19.622], [2.002, 6.472, 15.978], [1.756, 9.185, 15.543], [1.214, 6.105, 22.388], [5.189, 0.784, 16.228], [9.133, 9.264, 19.124], [6.464, 6.099, 22.393], [7.577, 7.851, 22.106], [5.049, 4.35, 21.911], [10.301, 0.851, 21.908], [0.987, 9.644, 20.23], [10.346, 6.104, 23.861], [2.389, 6.318, 18.234], [1.42, 4.423, 18.292], [6.141, 9.748, 20.142], [2.327, 7.855, 22.1], [2.329, 0.854, 22.103], [3.796, 4.95, 17.39], [6.463, 2.597, 22.394], [7.261, 2.695, 18.576], [1.211, 9.604, 22.389], [6.087, 2.598, 20.302], [3.464, 7.957, 15.378], [10.341, 9.604, 23.864], [1.214, 2.603, 22.391], [2.652, 2.604, 23.92], [9.242, 6.139, 19.539], [3.738, 7.67, 17.521], [0.362, 1.27, 17.753], [8.831, 7.645, 15.994], [5.088, 9.6, 23.862], [9.051, 4.348, 23.492], [5.094, 2.6, 23.868], [5.096, 6.104, 23.867], [7.899, 9.6, 23.927], [2.328, 4.353, 22.105], [3.373, 0.975, 17.378], [0.067, 4.453, 19.765], [10.3, 4.349, 21.906], [9.896, 2.839, 16.678], [8.584, 5.949, 17.388], [6.018, 8.416, 12.27], [6.789, 7.764, 17.821], [0.301, 7.824, 15.793], [4.527, 0.811, 19.757], [7.634, 3.869, 13.49], [5.168, 6.879, 15.526], [9.28, 2.287, 13.17], [5.28, 4.708, 13.138], [4.876, 2.876, 16.408], [1.617, 0.766, 15.766], [7.062, 10.172, 16.51], [1.16, 4.927, 14.663], [4.024, 6.103, 19.582], [9.854, 4.712, 16.038], [4.795, 9.461, 15.538], [6.43, 3.636, 15.244], [6.831, 8.333, 15.438], [1.591, 3.065, 15.996], [6.85, 5.329, 16.34]]}, "structure_after_r2SCAN": {"cell_angstrom": [10.5, 10.5, 29.0], "elements": "Si Si O O O O Si Si O Si Si Si O O Si O O O O O Si Si Si O Si Si O O Si Si O Si O O O O O Si Si O O O O O O O O O O O Si O Si O O O Si O O O Si O O O O O O O O Si Si O O O O O Hf Hf Hf O O O Hf O O O O O Hf O Hf O Hf O O O O Hf O O Hf O Hf Hf Hf O O Hf Hf O Hf O O O O O Hf O O O O O Hf Hf Hf O Hf O Hf O O O O O O Hf O O O O O Hf O Hf Gd O O In Gd O O Gd O O Gd O Gd O O O In Gd O O", "tags": "11101110100010000010101010011111000100001110011001001010010111100110010111211111121212222121212112221222111211222212111221212112221111222222112111111111111111111111", "positions_angstrom": [[4.405, 1.494, 13.496], [8.312, 0.858, 9.04], [2.048, 5.81, 9.425], [2.651, 1.291, 7.069], [4.576, 10.666, 12.602], [3.336, 1.399, 14.695], [7.255, 7.79, 11.631], [8.625, 1.405, 5.96], [10.424, 6.251, 11.408], [2.862, 2.906, 7.0], [1.826, 6.92, 8.352], [10.411, 3.842, 5.91], [3.598, 8.325, 13.439], [6.499, 3.457, 7.233], [7.624, 4.631, 7.277], [4.256, 3.054, 6.078], [7.015, 5.874, 6.453], [8.949, 10.359, 5.537], [8.611, 8.142, 12.447], [7.37, 8.236, 5.411], [0.202, 10.414, 10.959], [3.783, 0.12, 7.107], [2.608, 4.366, 9.799], [3.461, 9.398, 6.076], [10.189, 7.624, 12.31], [7.291, 8.768, 8.618], [8.755, 1.414, 7.603], [10.31, 0.925, 12.134], [0.091, 4.624, 11.448], [7.852, 3.794, 10.024], [0.331, 8.88, 11.524], [4.398, 9.088, 12.296], [2.096, 7.242, 5.206], [6.136, 8.044, 7.728], [7.091, 1.838, 5.474], [2.646, 4.895, 13.227], [9.135, 4.276, 6.823], [0.604, 6.722, 5.694], [6.324, 7.329, 6.264], [3.176, 3.6, 8.458], [3.984, 2.644, 12.463], [0.248, 7.258, 13.772], [7.802, 2.204, 9.757], [7.843, 4.937, 8.841], [9.776, 2.42, 5.328], [7.434, 8.039, 10.046], [1.666, 8.36, 9.08], [1.421, 3.504, 6.493], [3.222, 7.095, 7.529], [9.205, 3.977, 10.882], [3.409, 7.758, 6.051], [8.639, 8.682, 7.658], [6.666, 4.783, 12.413], [4.869, 7.239, 5.542], [3.667, 8.882, 10.863], [10.0, 7.893, 5.429], [8.78, 8.806, 6.01], [1.679, 0.134, 10.258], [7.026, 10.352, 8.865], [6.613, 3.923, 11.052], [3.824, 4.25, 12.429], [7.094, 6.232, 11.932], [1.274, 3.853, 10.61], [5.224, 0.85, 6.882], [3.758, 9.966, 8.568], [0.043, 4.079, 12.97], [3.824, 4.569, 10.829], [0.204, 5.249, 5.073], [0.657, 6.54, 7.311], [2.692, 9.474, 9.707], [5.748, 2.313, 6.361], [9.51, 0.097, 9.819], [8.984, 4.105, 18.596], [0.505, 3.003, 20.32], [7.718, 3.083, 23.939], [8.222, 1.58, 19.253], [7.153, 10.221, 18.565], [4.573, 4.765, 19.897], [5.26, 6.737, 17.511], [9.936, 1.993, 15.148], [5.797, 1.824, 14.352], [2.468, 6.588, 23.932], [10.236, 8.293, 19.778], [10.159, 3.086, 23.882], [3.392, 3.264, 19.418], [7.72, 6.582, 23.934], [2.461, 10.087, 23.936], [10.113, 8.339, 21.925], [8.864, 8.335, 23.511], [6.205, 5.156, 18.816], [6.277, 10.083, 22.411], [7.692, 3.019, 16.649], [8.865, 1.332, 23.514], [1.091, 6.646, 20.271], [7.39, 4.83, 22.122], [0.584, 7.931, 18.005], [5.821, 1.517, 18.213], [3.611, 1.334, 23.512], [4.863, 1.333, 21.927], [7.393, 1.331, 22.125], [2.939, 3.496, 17.425], [4.864, 8.332, 21.925], [3.611, 8.336, 23.508], [3.614, 4.835, 23.513], [10.167, 1.206, 19.691], [1.936, 6.79, 16.021], [1.627, 9.498, 15.465], [1.028, 6.588, 22.405], [5.057, 1.177, 16.271], [8.991, 9.703, 19.149], [6.278, 6.582, 22.41], [7.392, 8.334, 22.123], [4.863, 4.833, 21.928], [10.115, 1.334, 21.926], [0.821, 10.112, 20.268], [10.16, 6.587, 23.879], [2.274, 6.724, 18.308], [1.27, 4.866, 18.328], [6.01, 10.198, 20.173], [2.141, 8.338, 22.117], [2.143, 1.337, 22.12], [3.728, 5.325, 17.555], [6.277, 3.08, 22.412], [7.124, 3.138, 18.622], [1.025, 10.088, 22.406], [5.94, 3.077, 20.325], [3.35, 8.314, 15.433], [10.156, 10.088, 23.881], [1.028, 3.086, 22.408], [2.466, 3.087, 23.937], [9.132, 6.599, 19.572], [3.62, 8.038, 17.548], [0.227, 1.697, 17.843], [8.734, 8.041, 15.978], [4.902, 10.083, 23.879], [8.865, 4.831, 23.509], [4.908, 3.083, 23.885], [4.91, 6.587, 23.885], [7.713, 10.083, 23.944], [2.142, 4.836, 22.122], [3.239, 1.397, 17.429], [-0.074, 4.913, 19.798], [10.114, 4.832, 21.923], [9.777, 3.23, 16.739], [8.467, 6.349, 17.411], [5.992, 8.581, 12.27], [6.667, 8.198, 17.833], [0.214, 8.097, 15.782], [4.318, 1.216, 19.774], [7.586, 4.08, 13.549], [5.056, 7.254, 15.567], [9.188, 2.392, 13.196], [5.212, 4.831, 13.127], [4.701, 3.263, 16.379], [1.49, 1.088, 15.85], [6.928, 10.608, 16.563], [1.104, 5.206, 14.656], [3.848, 6.551, 19.688], [9.759, 5.081, 16.067], [4.634, 9.84, 15.661], [6.324, 3.996, 15.28], [6.714, 8.75, 15.458], [1.465, 3.43, 16.081], [6.71, 5.707, 16.366]]}, "run_times": ["melt and quench of 2 cells with the learned potential PET-MAD, 64 runs (164 atoms): 2,525 to 8,018 s each on 4 vCPUs (AMD EPYC, Intel Xeon).", "r²SCAN relaxation in VASP, 128 runs (164 atoms): 1,011 to 12,956 s each on 16 vCPUs (AMD EPYC, Intel Xeon).", "HSE06 single point in VASP, 4 runs (164 atoms): 1,352 to 2,880 s each on 16 vCPUs (AMD EPYC)."]}